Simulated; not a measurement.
{"property": "binding of a point defect to a dislocation", "host": "GaAs", "host_structure": "zinc-blende", "dislocation": "Lomer edge dislocation", "burgers_vector": "1/2⟨110⟩, 4.01 Å long", "line": "⟨110⟩", "glide_plane": "{001}", "core": "As core", "form": "5/7 ring (rings as seen along the line)", "defect": "interstitial Zn", "series": ["Interstitials at the Lomer edge dislocation (As core) in GaAs, by defect", "Interstitial Zn at the dislocations of GaAs, by dislocation"], "definition": "The defect's energy in the perfect crystal less that at its best place found at the core, each over the same cell without it, so that a positive value means attraction. The defect is defined by the atoms added and removed, and may take any shape. The main value has the Fermi level 47% of the way up each method's own gap, which is about as near to the middle as the clean cores stay neutral in HSE06, and on each side the charge that HSE06 makes stable there, among those found. The cores' own bands keep their filling.", "cell": "A periodic cell of 560 atoms, 16.0 Å long along the line, has two straight dislocations of opposite sign. Each lies 20 Å from the nearest other, and the cell was strained to cancel its mean stress, except along the line. The two cores are chemically unlike, and can carry opposite charges, which shifts each one's electrostatic potential. One dislocation takes the defect.", "method": "Plane-wave PAW DFT in our DFT code, at 0 K, with no vibrations or spin–orbit coupling. Every run has a cutoff of 330 eV (the middle of its fade, and below the program's default for many elements), with our DFT code's larger frozen core for As, and Gaussian smearing of 0.01 eV. r²SCAN relaxed the structures, at its own lattice. The values in HSE06 and a dielectric-dependent r²SCAN hybrid (8.6% exact exchange, which is 1/ε∞ in r²SCAN) are single points on those. Each supercell's energy follows our DFT code's search for lower electronic states, magnetic ones included. The reference is a perfect supercell of 576 atoms with the same length along the line. Forces are under 0.02 eV/Å, at the k-point (¼, ¼, ¼). Charged cells have Kumagai and Oba's correction, with r²SCAN's static permittivity (a mean of 13.7), and the two cells are aligned by the potential at the atoms farthest from the cores. A charge counts only where our own test finds its carriers bound to the defect, and not spread through the cell or along a core. A carrier that only a hybrid's own relaxation would trap is missed.", "search": "At the core the learned potential PET-MAD made 96 relaxations, from unlike hollows and other places and from random leaps. At each charge of the main search another learned potential relaxed 76 starts. In 288 more in all, the interstitial had changed places with a near atom. DFT relaxed 33 structures: the lowest of those, and at other charges its own lowest and some with a bond opened, and some for their likeness to the crystal's best. The perfect crystal was searched likewise, with 11 in DFT.", "known_errors": "This kind of calculation missed its small check against measurements. In Si, r²SCAN binds neutral O 44% and neutral B 90% more strongly than measured, and neutral Au 53% more weakly, though measurements average over sites. A weaker check of sites, mostly against images of nitride alloys, passed with 9 of 10: in eight cases in GaN, AlN and diamond (four from one experiment) r²SCAN puts the solute on the observed side of the core, as its size alone would, and in GaN it picks the dislocation that gathers more Al, but not the one that gathers more Mg. Binding energies in other hosts, and the charge levels, are unchecked. In 15 repeats, a cell with 1.8 times the atoms changed r²SCAN's binding by 0.025 eV (3%) on average, and by up to 0.08 eV (20%) for a charged dopant in GaAs. In 5, a longer line changed it by 0.016 eV (1%) on average. In 29 random cases, two searches from different seeds, one twice as wide and neither with exchanges of atoms, gave main values within 0.05 eV in 25. For a vacancy and an interstitial in SiC they differed by 0.6 and 0.7 eV (19 and 66%). In 6 cases the energy at some charge differed by over 0.1 eV, so the other charges and the levels are less sure. On 67 bindings in 14 semiconductors, r²SCAN in VASP differed by 0.024 eV (2%) on average, and at most by 0.18 eV (43%), for Cu in InP. That leaves out five in which VASP ended in another spin state, and those in which it gave no value. In 58 tests of r²SCAN, PBEsol and RPBE on small cells, these settings gave forces within 0.5% of those at 600 eV with the default cores.", "doubts": ["Some of these results are doubtful; see the notes after them."], "charge": {"at_the_core": 0, "in_the_perfect_crystal": 2}, "binding_energy_eV": {"r²SCAN": 1.21, "HSE06": 1.2, "dielectric-dependent r²SCAN hybrid": 1.2}, "by_charge": {"+2": {"r²SCAN at the core": "4 As + 6 Ga at 2.49–3.03 Å, 0.0 μB, and metastable, as freeing carriers to a band gains 0.40 eV", "r²SCAN in the perfect crystal": "4 As + 6 Ga at 2.51–2.94 Å, 0.0 μB"}, "+1": {"r²SCAN at the core": "4 As + 6 Ga at 2.53–3.14 Å, 1.0 μB, and metastable, as freeing carriers to a band gains 0.66 eV", "r²SCAN in the perfect crystal": "4 As + 6 Ga at 2.52–2.93 Å, 1.0 μB"}, "0": {"r²SCAN at the core": "3 As + 1 Ga at 2.40–2.79 Å, 0.0 μB", "r²SCAN in the perfect crystal": "4 As + 1 Ga at 2.34–2.58 Å, 0.0 μB", "binding_eV": {"r²SCAN": 1.41, "HSE06": 1.49}}, "−1": {"r²SCAN at the core": "4 As + 1 Ga at 2.44–2.85 Å, 1.0 μB, but not stable while the clean core is neutral, so the core itself may hold these carriers", "r²SCAN in the perfect crystal": "not calculated"}, "−2": {"r²SCAN at the core": "4 As at 2.45–2.81 Å, 0.0 μB, but not stable while the clean core is neutral, so the core itself may hold these carriers", "r²SCAN in the perfect crystal": "leaves electrons in a band"}, "−3": {"r²SCAN at the core": "4 As at 2.45–2.80 Å, 1.0 μB, but not stable while the clean core is neutral, so the core itself may hold these carriers", "r²SCAN in the perfect crystal": "not calculated"}}, "charge_levels": {"about": "Transitions between the charges that count, in eV above the perfect crystal's valence edge, so with no shallow, hydrogen-like ones. HSE06 has only the charges that r²SCAN makes stable in or near its gap, at the core or in the crystal. The core's are given only within the window in which the clean core stays neutral, as judged by the clean array's bands and by opening a bond to trap two carriers.", "r²SCAN": {"crystal's_gap": 0.96, "in_the_perfect_crystal": {"+2/0": 0.55}, "window": [0.24, 0.37], "at_the_core": "none found", "binding_eV_with_the_Fermi_level_at_the_window's_ends": [0.8, 1.06]}, "HSE06": {"crystal's_gap": 1.36, "in_the_perfect_crystal": {"+2/0": 0.78}, "window": [0.28, 0.69], "at_the_core": "none found", "binding_eV_with_the_Fermi_level_at_the_window's_ends": [0.48, 1.3]}}, "by_place": {"about": "r²SCAN's binding at each unlike place that it relaxed, with the charge +2 there and in the perfect crystal. It leaves out 4 where the defect didn't hold that charge or the other dislocation changed, which may be lower. ", "columns": ["x from the core's middle (Å)", "y", "the clean site's volume (% over the crystal's)", "nearest atoms", "binding (eV)"], "rows": [[-6.3, -3.5, 4.2, "4 As + 6 Ga at 2.49–3.03 Å"], [4.5, -0.6, 6.2, "4 As + 4 Ga at 2.50–3.11 Å"], [0.0, -6.4, 8.2, "4 As + 5 Ga at 2.51–3.06 Å"], [2.1, -3.5, 10.9, "4 As + 5 Ga at 2.51–3.10 Å"]]}, "structures_in_r²SCAN": {"about": "Of the main states. Atoms are given in Å from the guest, with z along the line, and at the core y normal to {001}. The crystal's nearest neighbours are 2.45 Å apart. An interstitial's clean site is the six nearest atoms of the clean cell. A Löwdin charge depends on its basis, and suits only a comparison of the two places.", "clean_core": {"period_ang": 4.01, "in_8.02_ang_of_line": {"rings_of_3_4_5_or_7_atoms": {"5": 4, "7": 4}, "atoms_without_their_four_usual_neighbours": {"As bonded to 1 As and 3 Ga": 4}}, "shortest_and_longest_bonds_ang": {"Ga–As": [2.36, 2.66], "As–As": [2.49, 2.49]}, "least_and_greatest_bond_angle_deg": [93, 127]}, "at_the_core": {"ang_from_the_core's_middle": 3.6, "side": "away from the extra half-plane (stretched)", "clean_site's_Voronoi_volume_percent_over_the_crystal's": 11.6, "nearest_atoms": "3 As + 1 Ga at 2.40–2.79 Å", "host_atoms_that_moved_over_0.3_bonds": 1, "Lowdin_charge_e": 1.21, "moment_added_to_the_cell_muB": 0.0, "atoms": ["Zn 0.00 0.00 0.00", "As 0.41 -1.27 2.00", "As 0.41 -1.26 -2.07", "As -1.99 1.63 -0.04", "Ga 0.67 2.04 -1.78", "As 2.89 1.68 -0.08", "Ga -1.62 -2.77 1.98", "Ga -1.64 -2.77 -2.08", "Ga -3.95 0.11 -0.06", "Ga 0.43 0.26 3.94", "Ga 0.38 0.22 -4.08", "Ga 2.48 -2.74 1.95", "Ga 2.49 -2.74 -2.06", "Ga -2.31 3.03 1.96", "Ga -2.36 3.03 -2.07"]}, "in_the_perfect_crystal": {"nearest_atoms": "4 As + 6 Ga at 2.51–2.94 Å", "host_atoms_that_moved_over_0.3_bonds": 0, "Lowdin_charge_e": 1.4, "moment_added_to_the_cell_muB": 0.0, "charge_correction_eV": 0.21, "atoms": ["Zn 0.00 0.00 0.00", "As 2.36 0.84 0.00", "As -1.19 0.84 -2.05", "As 0.00 -2.51 0.00", "As -1.19 0.83 2.05", "Ga 1.19 1.70 -2.07", "Ga 2.40 -1.70 0.00", "Ga 1.19 1.70 2.08", "Ga -1.21 -1.70 -2.07", "Ga -1.21 -1.70 2.08", "Ga -2.41 1.69 0.00"]}}, "notes_on_the_results": {"doubts": ["In r²SCAN the clean cell would itself take up charge at that Fermi level, so the neutral line isn't the true reference there.", "So whatever happens over about 5 Å from a core may owe more to the cell than to a lone dislocation."]}, "run_times": ["r²SCAN relaxation of the host alone in the dipole's cell, with a search for lower electronic states, in our DFT code (560 atoms): 49 s on one H200.", "a search of a defect's sites and shapes, with the learned potential PET-MAD, 2 runs (560 to 576 atoms): 344 to 447 s each on 16 vCPUs (Intel Xeon).", "r²SCAN relaxation of the defect in the dipole's cell, with a search for lower electronic states, in our DFT code, 33 runs (561 atoms): 46 to 135 s each on one H100.", "relaxations with a learned potential, and not DFT, 17 runs (561 to 577 atoms): 4 to 21 s each on one shared H100.", "r²SCAN relaxation of the host after the guest has left, in the dipole's cell, with a search for lower electronic states, in our DFT code, 4 runs (560 atoms): 77 to 97 s each on one H100.", "HSE06 single point of the defect in the dipole's cell, with a search for lower electronic states, in our DFT code, 5 runs (561 atoms): 91 to 104 s each on one H100.", "HSE06 single point of the host alone in the dipole's cell, with a search for lower electronic states, in our DFT code (560 atoms): 83 s on one H200.", "r²SCAN relaxation of carriers that the clean core traps, in the dipole's cell, with a search for lower electronic states, in our DFT code (560 atoms): 52 s on one H100.", "r²SCAN relaxation of carriers that the clean core traps, in the dipole's cell, with a search for lower electronic states, in our DFT code (560 atoms): 59 s on one H200.", "dielectric-dependent r²SCAN hybrid single point of the defect in the dipole's cell, with a search for lower electronic states, in our DFT code (561 atoms): 118 s on one H100.", "dielectric-dependent r²SCAN hybrid single point of the host alone in the dipole's cell, with a search for lower electronic states, in our DFT code (560 atoms): 116 s on one H200.", "r²SCAN relaxation of the host alone in the perfect supercell, with a search for lower electronic states, in our DFT code (576 atoms): 41 s on one H100.", "r²SCAN relaxation of the defect in the perfect supercell, with a search for lower electronic states, in our DFT code, 11 runs (577 atoms): 45 to 229 s each on one H100.", "HSE06 single point of the defect in the perfect supercell, with a search for lower electronic states, in our DFT code, 2 runs (577 atoms): 98 to 100 s each on one H100.", "HSE06 single point of the host alone in the perfect supercell, with a search for lower electronic states, in our DFT code (576 atoms): 87 s on one H200.", "dielectric-dependent r²SCAN hybrid single point of the defect in the perfect supercell, with a search for lower electronic states, in our DFT code (577 atoms): 128 s on one H100.", "dielectric-dependent r²SCAN hybrid single point of the host alone in the perfect supercell, with a search for lower electronic states, in our DFT code (576 atoms): 114 s on one H200."]}